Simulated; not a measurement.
{"formula": "Zn4OS3", "space_group": "P-43m", "property": "lattice thermal conductivity", "of": {"temperature_K": 600}, "method": {"name": "the phonons' Boltzmann equation with three-phonon, four-phonon and isotope scattering, and wave-like tunnelling between branches, on forces from r²SCAN", "program": "The DFT code, phono3py 4.13 and FourPhonon 1.3, with our own scripts for the force constants", "known_error": "In our tests near 300 K, some in PBEsol, crystals that were too anharmonic for this method or had imaginary modes came out at 0.3 to 4 times the measured value."}, "notes": ["The crystal is taken as perfectly ordered, and any mixing of its elements on one kind of site, as in a solid solution, would usually lower the conductivity, and greatly if their masses differ widely.", "Wavevectors q are in the reciprocal axes of the conventional cell.", "The remaining notes are on the crystal's structure and ground state.", "The gap of an oxide of Zn, Cd, In or tetravalent Sn in r²SCAN is often half the real one."], "caution": "Some of these results are doubtful; see the notes after them.", "values": {"conductivity_W_per_m_K": null}, "structure": {"cell": {"a": 5.178}, "sites": [["Zn", "4e", 0.2276, 0.2276, 0.2276], ["O", "1a", 0, 0, 0], ["S", "3c", 0, 0.5, 0.5]], "relaxed_in": "r²SCAN", "starting_structure": "a calculated one from the Open Quantum Materials Database"}, "ground_state": {"method": "r²SCAN", "program": "dft", "energy_above_hull_meV_per_atom": 79, "magnetic_order": "none"}, "notes_on_the_results": {"notes": ["The conductivity isn't settled, since in displacements as large as thermal motion's at 600 K the cubic forces are 30.1% of the harmonic ones, and we trust force constants of the lattice at rest only up to 30%. Its phonons' widths are on average 5.3% of their frequencies. The fitted force constants give no imaginary phonon.", "The solution itself came to 9.02 W/(m K), as a mean over directions. That and the figures below may be far off, and count as no values. In our tests, crystals that were too anharmonic mostly came out at 0.4 to 0.9 times their measured conductivities, but CuI at 4 times. The force constants were fitted to the forces in 78 randomly displaced supercells, with Born charges found by perturbation theory with r²SCAN.", "The heat capacity is 2.31 MJ/(m³ K). In displacements as large as classical thermal motion's, the cubic forces are 30% of the harmonic ones. The strongest bonds set that figure, which says little of a loosely held atom. Over all the modes, most of which carry little heat, the phonons' widths are on average 5.3% of their frequencies. Four-phonon collisions make 28% of the scattering of those that carry the heat.", "Half of the heat is carried by phonons below 48 cm⁻¹, and nine tenths below 102, in a spectrum that reaches 442 and whose widest gap runs from 225 to 280. Half is carried by free paths of over 96 nm, in modes that hold 0.66% of the heat capacity. Half is carried by phonons that are faster than 2.9 km/s, and half by those that live longer than 35 ps. These medians follow whichever modes still carry the heat, so more scattering can raise them.", "By frequency, in steps of 20 cm⁻¹ from zero, the shares of the heat are 12, 21, 32, 20, 5, 2, 2 and 4%, with 2% above 160. By branch, counted from the lowest at each wavevector, the first 6 carry 32, 27, 29, 0, 0 and 1%, and the other 18 together 10%.", "These are the 8 modes with the largest shares of the heat on this mesh of 1,331 wavevectors, each with its number of equivalent wavevectors, its frequency, speed and lifetime, and their joint share: branch 3 at q = (1/11, 1/11, 0), ×12, 46 cm⁻¹, 5.4 km/s, 73 ps, 10.5%; branch 3 at q = (1/11, 0, 0), ×6, 30 cm⁻¹, 5.2 km/s, 89 ps, 6.7%; branch 1 at q = (1/11, 0, 0), ×6, 18 cm⁻¹, 3.1 km/s, 170 ps, 4.5%; branch 2 at q = (1/11, 0, 0), ×6, 18 cm⁻¹, 3.1 km/s, 170 ps, 4.5%; branch 3 at q = (2/11, 1/11, 0), ×24, 70 cm⁻¹, 4.9 km/s, 19 ps, 3.6%; branch 1 at q = (2/11, 1/11, 0), ×24, 33 cm⁻¹, 2.9 km/s, 48 ps, 3.1%; branch 1 at q = (3/11, 2/11, 1/11), ×48, 49 cm⁻¹, 2.3 km/s, 39 ps, 2.8%; branch 1 at q = (1/11, 1/11, 0), ×12, 18 cm⁻¹, 2.2 km/s, 120 ps, 2.8%. The modes nearest Γ also stand for the longer waves that the mesh misses, so their shares, and those of the lowest frequencies, depend on the mesh. The four-phonon rates are sampled at random, so the lifetime and share of a mode that is scattered mostly that way can be far off.", "It would be 42% higher without four-phonon scattering, 2% higher with one isotope of each element, and the same by relaxation times, which treat every collision as resisting the flow. Tunnelling between modes gives 4% of it, or 0.32 W/(m K), which is left out of the shares of the heat above. Our own correction for the longest sound waves, which phono3py's mesh samples poorly, gives 13% of the conductivity. In grains of 100 nm, whose walls scatter every phonon, it is 4.52 W/(m K), or 50% as much. That includes 0.30 W/(m K) of tunnelling, which was calculated again with the walls' scattering added to the modes' widths. Of the heat in those grains, tunnelling aside, half is carried below 62 cm⁻¹ and nine tenths below 145, and the lowest three branches carry 78%. Tunnelling isn't calculated again for the mean values without four-phonon scattering and with one isotope of each element, but is held at 0.32 W/(m K).", "By the fitted force constants, the lowest optical mode at Γ is 97 cm⁻¹, with 83% of its kinetic energy on Zn and 17% on S; and the lowest mode of the waves that double the cell, at R, is 68 cm⁻¹, with 73% of its kinetic energy on Zn and 27% on S. A mode can be low because its atoms are heavy, so these shares needn't show which atom is held most loosely.", "At 600 K its phonons are strongly damped. Heat then also shifts their frequencies, which is left out, and can change the value by a third or more.", "A separate calculation of its harmonic spectrum, by frozen waves, found no imaginary mode at its own wavevectors."]}, "run_times": {"this_property": ["Drawing of randomly displaced supercells: 1 s on 4 vCPUs (AMD EPYC).", "r²SCAN single point, 50 runs: from 7 s (40 atoms, 12 k-points) to 17 s (40 atoms, 24 k-points) on 16 vCPUs (AMD EPYC), summing to 8.9 min.", "r²SCAN single point, 32 runs: from 15 s (24 atoms, 18 k-points) to 42 s (32 atoms, 16 k-points) on 4 vCPUs (AMD EPYC), summing to 12 min.", "r²SCAN DFPT permittivity and Born charges with their ground state (8 atoms, 108 k-points, further k-points of its own for the field's response): 33 s on 4 vCPUs (Intel Xeon 6975P-C).", "phono3py and FourPhonon, phonon Boltzmann transport with three-phonon scattering and randomly sampled four-phonon processes, after a fit of force constants to given forces (8 atoms, 1,331 three-phonon q-points): 64 s on 16 vCPUs (AMD EPYC).", "Together these used 3.5 vCPU-hours."]}}